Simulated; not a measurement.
{"formula": "LiSrB3S6", "space_group": "Cc", "property": "spin–orbit splittings at the band edges", "method": {"name": "r²SCAN with spin–orbit coupling", "program": "dft", "known_error": "In our tests on 11 semiconductors with no atom heavier than tellurium, r²SCAN's split-off energies were typically 5% under the measured ones (in Carrier and Wei, arXiv:cond-mat/0403409), while its gaps are usually too narrow, and its spin splittings have had only one test against measurement (Sakano et al., arXiv:1205.3005)."}, "notes": ["The bands, and so the gap, were made self-consistent with spin–orbit coupling, with no atom moved.", "Coordinates of k are in the reciprocal axes of the conventional cell.", "The remaining notes are on the crystal's structure and ground state.", "The gap in r²SCAN is typically 20 to 30% too narrow, by our tests."], "values": {"r²SCAN_gap_without_the_coupling_eV": 3.23, "r²SCAN_gap_with_the_coupling_eV": 3.23, "valence_top_at": "near k = (0, 0.58, 0)", "conduction_bottom_at": "near k = (0.48, 0.31, −0.23)", "valence_spin_splitting_meV": 2, "conduction_spin_splitting_meV": 1}, "structure": {"cell": {"a": 15.004, "b": 8.747, "c": 7.938, "beta": 116.83}, "sites": [["Li", "4a", 0, 0.1065, 0], ["Sr", "4a", 0.1612, 0.3802, 0.4601], ["B", "4a", 0.2007, 0.0387, 0.8903], ["B", "4a", 0.3268, 0.3201, 0.9063], ["B", "4a", 0.4226, 0.0068, 0.9948], ["S", "4a", 0.0296, 0.392, 0.0381], ["S", "4a", 0.0872, 0.0488, 0.3564], ["S", "4a", 0.2043, 0.246, 0.8622], ["S", "4a", 0.3058, 0.0892, 0.4465], ["S", "4a", 0.3235, 0.4839, 0.343], ["S", "4a", 0.4422, 0.212, -0.0025]], "relaxed_in": "r²SCAN", "starting_structure": "a measured one from the Crystallography Open Database"}, "ground_state": {"method": "r²SCAN", "program": "dft", "energy_above_hull_meV_per_atom": 0, "magnetic_order": "none"}, "notes_on_the_results": {"notes": ["Without the coupling, neither edge is a threefold level that lies clear of the other bands, so no split-off energy is given.", "Spins at the valence edge: the band's two branches lie 2.2 meV apart. The edge is a valley away from the k-points at which time reversal makes them meet, so it has no linear coefficient.", "Spins at the conduction edge: the band's two branches lie within 1 meV of each other. The edge is a valley away from the k-points at which time reversal makes them meet, so it has no linear coefficient."]}, "run_times": {"this_property": ["r²SCAN+SOC single point with band energies (22 atoms, 24 k-points, with a search for the band edges over many further k-points): 98 s on 16 vCPUs (AMD EPYC)."]}}